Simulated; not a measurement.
{"formula": "MgPdPt4As", "space_group": "P4/mmm", "property": "relaxed structure and formation energy", "method": {"name": "r²SCAN", "program": "our DFT code", "known_error": "On alloys and other crystals with few anions or none in our tests, it missed measured formation enthalpies by 0.05 eV per atom and volumes by 1.5% on average. Its competing phases and elements may have used any of our builds. Put on one zero, their energies agreed within 0.13 meV per atom in nine of ten, but about one magnetic run in fifty ended in another state."}, "notes": ["A learned potential took the relaxation's first steps, and DFT finished it. No distortion of lower symmetry was looked for, except any that an order of spins or orbitals brings, so the crystal may be unstable against one.", "The values with spin–orbit coupling rest on a further run, with no atom moved. All the others leave it out. In our tests on six compounds, our DFT code and VASP differed by 0.01 eV per atom on average in the coupling's effect on the formation energy.", "The hull is built from a list of measured and predicted phases of these elements, in the same method. Most of those were relaxed by a learned potential and then loosely by DFT, which in a few left the potential's cell as it was.", "In our tests the cohesive energies of 22 transition metals missed by 0.4 eV per atom on average, and a compound carries its elements' errors in proportion.", "The states at the Fermi level are averaged over about 0.1 eV.", "Our list of phases has no other structure of this formula, so none was compared."], "structure": {"cell": {"a": 3.944, "c": 7.129}, "sites": [["Mg", "1a", 0, 0, 0], ["Pd", "1c", 0.5, 0.5, 0], ["Pt", "4i", 0, 0.5, 0.2802], ["As", "1d", 0.5, 0.5, 0.5]], "relaxed_in": "r²SCAN", "before_relaxation": {"source": "a calculated one from the Open Quantum Materials Database", "space_group": "P4/mmm", "cell": {"a": 3.981, "c": 7.184}, "sites": [["Mg", "1a", 0, 0, 0], ["Pd", "1c", 0.5, 0.5, 0], ["Pt", "4i", 0, 0.5, 0.2804], ["As", "1d", 0.5, 0.5, 0.5]]}}, "values": {"formation_energy_eV_per_atom": -0.525, "energy_above_hull_meV_per_atom": 7, "cohesive_energy_eV_per_atom": 5.01, "band_gap_eV": 0.0, "states_at_fermi_level_per_eV_per_atom": 0.31, "unenhanced_sommerfeld_coefficient_mJ_per_K2_per_mol_of_atoms": 0.72, "density_g_per_cm3": 14.77, "volume_Å3_per_atom": 15.84, "magnetic_order": "none", "formation_energy_with_spin_orbit_eV_per_atom": -0.489, "band_gap_with_spin_orbit_eV": 0.0, "states_at_fermi_level_with_spin_orbit_per_eV_per_atom": 0.33, "dimensions_of_bonding": 3, "is_polar": false, "nearest_neighbours_Å": {"Pt–As": 2.52, "Mg–Pd": 2.79}, "neighbours": {"Mg": "4 Pd at 2.79 Å and 8 Pt at 2.81 Å [cuboctahedron]", "Pd": "4 Mg at 2.79 Å and 8 Pt at 2.81 Å [cuboctahedron]", "Pt": "2 As at 2.52 Å (103° apart), 5 Pt (4 at 2.79 and 1 at 3.13 Å), 2 Mg at 2.81 Å and 2 Pd at 2.81 Å", "As": "8 Pt at 2.52 Å [AsPt₈ cube]"}, "shortest_distances_of_other_pairs_Å": {"Mg–Mg": 3.94, "Pd–Pd": 3.94}, "lowest_mixture_of_other_formulas": [{"formula": "MgPt5As", "space_group": "P4/mmm", "share_of_atoms": 0.75, "formation_energy_eV_per_atom": -0.529, "structure_is_from": "the Materials Project"}, {"formula": "MgPd4PtAs", "space_group": "P4/mmm", "share_of_atoms": 0.25, "formation_energy_eV_per_atom": -0.538, "structure_is_from": "OQMD"}], "energy_above_that_mixture_meV_per_atom": 7}, "notes_on_the_results": {"notes": ["The formation energy is relative to hcp Mg, fcc Pd (ferromagnetic in r²SCAN, unlike the real metal; the moments lower that metal by about 10 meV per Pd atom), fcc Pt and black As (not its usual form).", "No lower state came from starting with parallel or opposed spins."]}, "run_times": {"relaxation_and_ground_state": ["The learned potential PET-MAD, first guess at the structure, which DFT may not use (7 atoms): 16 s on 4 vCPUs (Intel Xeon).", "Our DFT code, r²SCAN single point, 12 runs: from 7 s (7 atoms, 294 k-points, light settings) to 22 s (14 atoms, 196 k-points, spin-polarised, light settings) on 4 vCPUs (AMD EPYC), summing to 2.5 min.", "Our DFT code, r²SCAN single point (14 atoms, 192 k-points, spin-polarised, light settings): 15 s on 16 vCPUs (AMD EPYC).", "Our DFT code, r²SCAN relaxation (7 atoms, 384 k-points, 4 steps): 19 s on 4 vCPUs (AMD EPYC).", "Our DFT code, r²SCAN single point with band energies (7 atoms, 384 k-points, bands at 205 k-points): 16 s on 4 vCPUs (AMD EPYC).", "Our DFT code, r²SCAN single point with density of states (7 atoms, 216 k-points, 1,728-point k-mesh for the density of states): 20 s on 4 vCPUs (AMD EPYC).", "Our DFT code, r²SCAN+SOC single point with density of states (7 atoms, 216 k-points, 1,728-point k-mesh for the density of states): 18 s on 16 vCPUs (AMD EPYC).", "Together these used 23 vCPU-minutes."]}}